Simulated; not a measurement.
{"formula": "SrZnFe(PO4)2", "space_group": "P-1", "property": "band gap", "method": {"name": "HSE06, without phonons or spin–orbit coupling", "program": "dft", "known_error": "In our tests on 44 magnetic insulators of 3d metals, HSE06 missed the measured gap, mostly an edge of absorption, by 0.7 eV on average, and was usually too wide."}, "notes": ["Whether the gap is direct is judged in the zone of the magnetic cell, which is twice as large as the crystal's primitive cell and folds its bands.", "Excitations within a partly filled d shell can absorb light far below this gap.", "The remaining notes are on the crystal's structure and ground state.", "r²SCAN+U can choose the wrong magnetic order, or give one to a crystal that really has none."], "values": {"band_gap_eV": 3.82, "gap_type": "direct", "least_direct_gap_eV": 3.82, "sizes_of_the_largest_moments_within_atomic_spheres_μB": {"Fe": 3.43}}, "structure": {"cell": {"a": 5.466, "b": 6.814, "c": 9.399, "alpha": 107.44, "beta": 105.84, "gamma": 98.02}, "sites": [["Sr", "2i", 0.1946, 0.2478, 0.4498], ["Zn", "2i", 0.3543, 0.2454, 0.86], ["Fe", "2i", 0.0721, 0.786, 0.9448], ["P", "2i", 0.1655, 0.6913, 0.2721], ["P", "2i", 0.4581, 0.7775, 0.7989], ["O", "2i", 0.0217, 0.3041, 0.8869], ["O", "2i", 0.1027, 0.8475, 0.4034], ["O", "2i", 0.1017, 0.4645, 0.2698], ["O", "2i", 0.262, 0.9244, 0.8094], ["O", "2i", 0.2574, 0.0857, 0.1389], ["O", "2i", 0.389, 0.6315, 0.6298], ["O", "2i", 0.4262, 0.6586, 0.9144], ["O", "2i", 0.4555, 0.7581, 0.286]], "relaxed_in": "r²SCAN+U (U = 2.5 eV on Fe)", "starting_structure": "a calculated one from the Materials Project"}, "ground_state": {"method": "r²SCAN+U", "program": "dft", "energy_above_hull_meV_per_atom": 9, "band_gap_eV": 3.19, "magnetic_order": "antiferromagnetic"}, "run_times": {"this_property": ["HSE06 single point with band energies (52 atoms, 8 k-points, bands at 4 k-points, spin-polarised): 78 s on 32 vCPUs (AMD EPYC)."]}}